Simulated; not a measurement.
{"formula": "Na3Ba2USe6", "space_group": "C2/m", "property": "electric field gradients and quadrupole couplings", "method": {"name": "r²SCAN+rVV10", "program": "dft", "known_error": "In our tests on 74 crystals, none a known magnet or with a U, 83 quadrupole couplings lay typically 10% from the measured ones, but small ones can be far off, and in four salts with nearly degenerate d orbitals Fe's Mössbauer splittings were mostly 1.6 to 3 times too large."}, "notes": ["The gradients are for atoms at rest. Vzz is the tensor's principal value of largest size. A coupling is the size of eQVzz/h, for the isotope's tabulated quadrupole moment Q (Stone, IAEA, INDC(NDS)-0833, 2021). A site's number counts its element's sites in the structure's order.", "Spin–orbit coupling is left out, which can move the gradients at and beside U. In our tests it moved some heavy elements' by next to nothing, and Bi's in Bi₂Se₃ by over half.", "The gradients are those of the magnetic state, whose order, uneven filling of the orbitals or slight distortion can give a site a gradient or an asymmetry that the structure's symmetry forbids. Where it makes a site's atoms differ, the largest is given. An NQR line leaves out the hyperfine field of that order, which would split it.", "The remaining notes are on the crystal's structure and ground state.", "A partly filled 5f shell has several states in r²SCAN, and a calculation can end in one that is up to 0.1 eV per atom above the lowest, with another gap and another ranking of the magnetic orders.", "The ground state's moments on uranium are the spins alone, without the orbital moments that spin–orbit coupling brings. The real moments on uranium, and their order, may be quite different, or they may vanish.", "r²SCAN puts the filled 5f levels of uranium too high and the empty ones too low, so the real gap may be much wider than r²SCAN's.", "With spin–orbit coupling a gap in r²SCAN+rVV10 is usually too narrow, so it needn't be nearer the real one than the gap without.", "r²SCAN+rVV10 can choose the wrong magnetic order, or give one to a crystal that really has none."], "caution": "Some of these results are doubtful; see the notes after them.", "values": {"sites": {"Na1": {"Vzz_1e21_V_per_m2": 1.2, "asymmetry": 0.3, "Vzz_axis": "at 88° to its shortest bond (to Se)", "isotope": "23Na", "quadrupole_coupling_size_MHz": 3.01, "highest_NQR_line_MHz": 1.53}, "Na2": {"Vzz_1e21_V_per_m2": -0.62, "asymmetry": 0.32, "Vzz_axis": "towards a neighbouring Se", "isotope": "23Na", "quadrupole_coupling_size_MHz": 1.56, "highest_NQR_line_MHz": 0.795}, "Ba": {"Vzz_1e21_V_per_m2": 5.41, "asymmetry": 0.36, "isotope": "137Ba", "quadrupole_coupling_size_MHz": 30.9, "highest_NQR_line_MHz": 15.8}, "U": {"Vzz_1e21_V_per_m2": null}, "Se1": {"Vzz_1e21_V_per_m2": 3.15, "asymmetry": 0.94}, "Se2": {"Vzz_1e21_V_per_m2": 4.2, "asymmetry": 0.46}}}, "structure": {"cell": {"a": 7.772, "b": 13.501, "c": 7.225, "beta": 111.38}, "sites": [["Na", "2a", 0, 0, 0], ["Na", "4g", 0, 0.3385, 0], ["Ba", "4h", 0, 0.168, 0.5], ["U", "2d", 0, 0.5, 0.5], ["Se", "4i", 0.2873, 0, 0.7326], ["Se", "8j", 0.2277, 0.3545, 0.7471]], "relaxed_in": "r²SCAN+rVV10", "starting_structure": "a calculated one from the Alexandria database"}, "ground_state": {"method": "r²SCAN+rVV10", "program": "dft", "energy_above_hull_meV_per_atom": 24, "magnetic_order": "antiferromagnetic"}, "notes_on_the_results": {"notes": ["In 10²¹ V/m², Vzz comes out as −6.02 (asymmetry 0.26) at U. That isn't given as a value, since the f shell may be partly filled, and this calculation can't be relied on for which of its orbitals are filled.", "Where the asymmetry is near 1, Vzz's sign and axis say little.", "The remaining notes are on the crystal's structure and ground state.", "The ground state's band edges weren't searched for again with spin–orbit coupling, so its gap with that may be too wide."]}, "run_times": {"this_property": ["r²SCAN+rVV10 single point with electric field gradients (24 atoms, 60 k-points, spin-polarised): 88 s on 16 vCPUs (Intel Xeon)."]}}